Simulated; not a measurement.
{"formula": "Sc3RuGa3Sn2", "space_group": "P-62m", "property": "relaxed structure and formation energy", "method": {"name": "r²SCAN", "program": "dft", "known_error": "On alloys and other crystals with few anions or none in our tests, it missed measured formation enthalpies by 0.05 eV per atom and volumes by 1.5% on average. Its competing phases and elements may have used any of our builds. Put on one zero, their energies agreed within 0.13 meV per atom in nine of ten, but about one magnetic run in fifty ended in another state."}, "notes": ["A learned potential took the relaxation's first steps, and DFT finished it. No distortion of lower symmetry was looked for, except any that an order of spins or orbitals brings, so the crystal may be unstable against one.", "The values with spin–orbit coupling rest on a further run, with no atom moved. All the others leave it out.", "The hull is built from a list of measured and predicted phases of these elements, in the same method. Most of those were relaxed by a learned potential and then loosely by DFT, which in a few left the potential's cell as it was.", "In our tests the cohesive energies of 22 transition metals missed by 0.4 eV per atom on average, and a compound carries its elements' errors in proportion.", "The states at the Fermi level are averaged over about 0.1 eV.", "Our list of phases has no other structure of this formula, so none was compared.", "r²SCAN puts grey tin, the reference for Sn, about 0.1 eV per atom too far below white tin, the metal (against the real difference in Mehl et al., arXiv:2010.07168). So a metal's formation energy can be about 0.1 eV too high for each Sn atom, as our fit to measured intermetallics also finds, with a wide scatter. That changes its energy above the hull only where elemental Sn is a competing phase."], "structure": {"cell": {"a": 6.989, "c": 4.174}, "sites": [["Sc", "3f", 0.3849, 0, 0], ["Ru", "1a", 0, 0, 0], ["Ga", "3g", 0.7752, 0, 0.5], ["Sn", "2d", "1/3", "2/3", 0.5]], "relaxed_in": "r²SCAN", "before_relaxation": {"source": "a calculated one from the Alexandria database", "space_group": "P-62m", "cell": {"a": 7.022, "c": 4.191}, "sites": [["Sc", "3f", 0.3888, 0, 0], ["Ru", "1a", 0, 0, 0], ["Ga", "3g", 0.7737, 0, 0.5], ["Sn", "2d", "1/3", "2/3", 0.5]]}}, "values": {"formation_energy_eV_per_atom": -0.615, "energy_above_hull_meV_per_atom": 35, "cohesive_energy_eV_per_atom": 4.33, "band_gap_eV": 0.0, "states_at_fermi_level_per_eV_per_atom": 0.26, "unenhanced_sommerfeld_coefficient_mJ_per_K2_per_mol_of_atoms": 0.61, "density_g_per_cm3": 6.42, "volume_Å3_per_atom": 19.62, "magnetic_order": "none", "formation_energy_with_spin_orbit_eV_per_atom": -0.616, "band_gap_with_spin_orbit_eV": 0.0, "states_at_fermi_level_with_spin_orbit_per_eV_per_atom": 0.26, "dimensions_of_bonding": 3, "is_polar": false, "nearest_neighbours_Å": {"Ru–Ga": 2.61, "Sc–Ru": 2.69, "Ga–Sn": 2.79}, "neighbours": {"Sc": "1 Ru at 2.69 Å, 4 Sn at 3.01 Å and 6 Ga (4 at 3.14 and 2 at 3.43 Å)", "Ru": "6 Ga at 2.61 Å and 3 Sc at 2.69 Å", "Ga": "2 Ru at 2.61 Å, 2 Ga at 2.72 Å, 2 Sn at 2.79 Å and 6 Sc (4 at 3.14 and 2 at 3.43 Å)", "Sn": "3 Ga at 2.79 Å and 6 Sc at 3.01 Å"}, "shortest_distances_of_other_pairs_Å": {"Sc–Sc": 3.76}, "lowest_mixture_of_other_formulas": [{"formula": "ScRuGa3", "space_group": "Pm-3m", "share_of_atoms": 0.556, "formation_energy_eV_per_atom": -0.614, "structure_is_by_analogy": true}, {"formula": "ScSn", "space_group": "I4_1/amd", "share_of_atoms": 0.444, "formation_energy_eV_per_atom": -0.695, "structure_is_by_analogy": true}], "energy_above_that_mixture_meV_per_atom": 35}, "notes_on_the_results": {"notes": ["The formation energy is relative to hcp Sc (ferromagnetic in r²SCAN, unlike the real metal; the moments lower that metal by about 40 meV per Sc atom), hcp Ru, α-Ga and grey Sn.", "No lower state came from starting with parallel spins.", "It has no gap, as the valence and conduction bands overlap, by at least 0.39 eV.", "With spin–orbit coupling it has no gap, as the valence and conduction bands overlap by at least 0.42 eV. Without it there is none, as they overlap by at least 0.39 eV. The two overlaps come from different k-points, so a change in them needn't all be the coupling's."]}, "run_times": {"relaxation_and_ground_state": ["The learned potential PET-MAD, first guess at the structure, which DFT may not use (9 atoms): 10 s on 4 vCPUs (AMD EPYC).", "r²SCAN single point, 5 runs (9 atoms): from 9 s (225 k-points, light settings) to 22 s (588 k-points) on 4 vCPUs (AMD EPYC), summing to 77 s.", "r²SCAN relaxation (9 atoms, 243 k-points, 5 steps): 24 s on 4 vCPUs (AMD EPYC).", "r²SCAN single point with band energies, 2 runs (9 atoms, 360 k-points): 12 s (bands at 134 k-points) and 14 s (bands at 365 k-points) on 16 vCPUs (AMD EPYC).", "r²SCAN single point with band energies, 2 runs (9 atoms, 360 k-points): 15 s (bands at 21 k-points) and 19 s (bands at 28 k-points) on 4 vCPUs (AMD EPYC).", "r²SCAN single point with density of states (9 atoms, 175 k-points, 1,400-point k-mesh for the density of states): 22 s on 4 vCPUs (AMD EPYC).", "r²SCAN+SOC single point with density of states (9 atoms, 175 k-points, 1,400-point k-mesh for the density of states): 23 s on 16 vCPUs (AMD EPYC).", "r²SCAN+SOC single point with band energies (9 atoms, 175 k-points, bands at 11 k-points): 13 s on 16 vCPUs (AMD EPYC).", "Together these used 28 vCPU-minutes."]}}